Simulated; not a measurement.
{"formula": "Mn7(PO4)6", "space_group": "P-1", "property": "electric field gradients and quadrupole couplings", "method": {"name": "r²SCAN+U (U = 1.7 eV on Mn)", "program": "dft", "known_error": "In our tests on 74 crystals, none a known magnet or with a U, 83 quadrupole couplings lay typically 10% from the measured ones, but small ones can be far off, and in four salts with nearly degenerate d orbitals Fe's Mössbauer splittings were mostly 1.6 to 3 times too large."}, "notes": ["The gradients are for atoms at rest. Vzz is the tensor's principal value of largest size. A coupling is the size of eQVzz/h, for the isotope's tabulated quadrupole moment Q (Stone, IAEA, INDC(NDS)-0833, 2021). A site's number counts its element's sites in the structure's order.", "The gradients are those of the magnetic state, whose order, uneven filling of the orbitals or slight distortion can give a site a gradient or an asymmetry that the structure's symmetry forbids. Where it makes a site's atoms differ, the largest is given. An NQR line leaves out the hyperfine field of that order, which would split it.", "The remaining notes are on the crystal's structure and ground state.", "In our tests on oxides of divalent Mn or Ni, the gap in r²SCAN with a U was mostly too narrow, by up to 1.8 eV.", "r²SCAN+U can choose the wrong magnetic order, or give one to a crystal that really has none."], "caution": "Some of these results are doubtful; see the notes after them.", "structure": {"cell": {"a": 6.337, "b": 8.335, "c": 9.147, "alpha": 100.45, "beta": 108.38, "gamma": 103.17}, "sites": [["Mn", "1a", 0, 0, 0], ["Mn", "2i", 0.0631, 0.7544, 0.5441], ["Mn", "2i", 0.269, 0.8007, 0.2547], ["Mn", "2i", 0.3659, 0.4457, 0.1069], ["P", "2i", 0.1092, 0.6115, 0.8518], ["P", "2i", 0.2376, 0.1642, 0.7733], ["P", "2i", 0.392, 0.2248, 0.3654], ["O", "2i", 0.0186, 0.2041, 0.6654], ["O", "2i", 0.1019, 0.6113, 0.6836], ["O", "2i", 0.1156, 0.5217, 0.1606], ["O", "2i", 0.1454, 0.7821, 0.9625], ["O", "2i", 0.2279, 0.2009, 0.9434], ["O", "2i", 0.2246, 0.9808, 0.7142], ["O", "2i", 0.2413, 0.2571, 0.4621], ["O", "2i", 0.2731, 0.0511, 0.2376], ["O", "2i", 0.3123, 0.5347, 0.9222], ["O", "2i", 0.3678, 0.7711, 0.5135], ["O", "2i", 0.4414, 0.3689, 0.2866], ["O", "2i", 0.461, 0.2842, 0.7747]], "relaxed_in": "r²SCAN+U (U = 1.7 eV on Mn)", "starting_structure": "a calculated one from the Alexandria database"}, "values": {"sites": {"Mn1": {"Vzz_1e21_V_per_m2": 3.14, "asymmetry": 0.43, "Vzz_axis": "at 70° to its shortest bond (to O)", "isotope": "55Mn", "quadrupole_coupling_size_MHz": 25.1, "highest_NQR_line_MHz": 7.27}, "Mn2": {"Vzz_1e21_V_per_m2": -4.9, "asymmetry": 0.95, "Vzz_axis": "towards a neighbouring O", "isotope": "55Mn", "quadrupole_coupling_size_MHz": 39.1, "highest_NQR_line_MHz": 10.4}, "Mn3": {"Vzz_1e21_V_per_m2": 6.8, "asymmetry": 0.69, "Vzz_axis": "at 81° to its shortest bond (to O)", "isotope": "55Mn", "quadrupole_coupling_size_MHz": 54.2, "highest_NQR_line_MHz": 15.1}, "Mn4": {"Vzz_1e21_V_per_m2": 4.91, "asymmetry": 0.31, "Vzz_axis": "towards a neighbouring O", "isotope": "55Mn", "quadrupole_coupling_size_MHz": 39.2, "highest_NQR_line_MHz": 11.5}, "P1": {"Vzz_1e21_V_per_m2": 2.65, "asymmetry": 0.97}, "P2": {"Vzz_1e21_V_per_m2": -2.33, "asymmetry": 0.89}, "P3": {"Vzz_1e21_V_per_m2": 0.91, "asymmetry": 0.17}, "O1": {"Vzz_1e21_V_per_m2": 9.05, "asymmetry": 0.85, "isotope": "17O", "quadrupole_coupling_size_MHz": 5.6, "highest_NQR_line_MHz": 1.52}, "O2": {"Vzz_1e21_V_per_m2": 10.0, "asymmetry": 0.5, "isotope": "17O", "quadrupole_coupling_size_MHz": 6.2, "highest_NQR_line_MHz": 1.78}, "O3": {"Vzz_1e21_V_per_m2": 8.82, "asymmetry": 0.91, "isotope": "17O", "quadrupole_coupling_size_MHz": 5.46, "highest_NQR_line_MHz": 1.46}, "O4": {"Vzz_1e21_V_per_m2": 8.8, "asymmetry": 0.41, "isotope": "17O", "quadrupole_coupling_size_MHz": 5.45, "highest_NQR_line_MHz": 1.58}, "O5": {"Vzz_1e21_V_per_m2": 8.64, "asymmetry": 0.69, "isotope": "17O", "quadrupole_coupling_size_MHz": 5.35, "highest_NQR_line_MHz": 1.49}, "O6": {"Vzz_1e21_V_per_m2": 9.09, "asymmetry": 0.07, "isotope": "17O", "quadrupole_coupling_size_MHz": 5.62, "highest_NQR_line_MHz": 1.69}, "O7": {"Vzz_1e21_V_per_m2": 11.6, "asymmetry": 0.18, "isotope": "17O", "quadrupole_coupling_size_MHz": 7.16, "highest_NQR_line_MHz": 2.14}, "O8": {"Vzz_1e21_V_per_m2": 8.97, "asymmetry": 0.69, "isotope": "17O", "quadrupole_coupling_size_MHz": 5.55, "highest_NQR_line_MHz": 1.55}, "O9": {"Vzz_1e21_V_per_m2": -9.78, "asymmetry": 0.93, "isotope": "17O", "quadrupole_coupling_size_MHz": 6.05, "highest_NQR_line_MHz": 1.62}, "O10": {"Vzz_1e21_V_per_m2": 9.47, "asymmetry": 0.8, "isotope": "17O", "quadrupole_coupling_size_MHz": 5.86, "highest_NQR_line_MHz": 1.6}, "O11": {"Vzz_1e21_V_per_m2": 11.4, "asymmetry": 0.31, "isotope": "17O", "quadrupole_coupling_size_MHz": 7.08, "highest_NQR_line_MHz": 2.09}, "O12": {"Vzz_1e21_V_per_m2": 8.99, "asymmetry": 0.68, "isotope": "17O", "quadrupole_coupling_size_MHz": 5.56, "highest_NQR_line_MHz": 1.55}}}, "ground_state": {"method": "r²SCAN+U", "program": "dft", "energy_above_hull_meV_per_atom": 5, "magnetic_order": "ferrimagnetic", "kind_of_order_is_decided_in_this_method": false}, "notes_on_the_results": {"notes": ["By Löwdin's projections, Mn2's d orbitals hold 4.95 electrons, and dxy + dx²−y² − (dxz + dyz)/2 − dz² is −0.43, with z along the axis of Vzz; Mn3's d orbitals hold 5.18 electrons, and dxy + dx²−y² − (dxz + dyz)/2 − dz² is +0.04, with z along the axis of Vzz; Mn4's d orbitals hold 4.95 electrons, and dxy + dx²−y² − (dxz + dyz)/2 − dz² is +0.43, with z along the axis of Vzz. These counts move charge from anions to cations, so they compare only between sites with like neighbours, and to about 0.03 electron. A positive imbalance makes Vzz more positive, but uneven p orbitals, which aren't counted, often outweigh it.", "Where the asymmetry is near 1, Vzz's sign and axis say little.", "The remaining notes are on the crystal's structure and ground state.", "The magnetic order is undecided, since the lowest states are too close to rank with confidence.", "The gap depends on the order: in r²SCAN+U and on the same k-points, another state, with opposed spins and no net moment, has a gap that is 0.31 eV wider.", "The electrons with a U may settle in several states, and this is the lowest that a search found in this cell."]}, "run_times": {"this_property": ["r²SCAN+U single point with electric field gradients (37 atoms, 96 k-points, spin-polarised): 1.7 min on 16 vCPUs (AMD EPYC).", "r²SCAN+U single point (37 atoms, 96 k-points, spin-polarised): 2.2 min on 16 vCPUs (AMD EPYC).", "Together these used 63 vCPU-minutes."]}}